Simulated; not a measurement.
{"formula": "Ba2TaN3", "space_group": "C2/c", "property": "core-level shift in X-ray photoemission", "of": {"line": "Ba 3d", "reference": "barium, in space group 229"}, "method": {"name": "r²SCAN without spin–orbit coupling, with a core electron taken out of one atom in a supercell of 72 atoms, and the valence electrons relaxed (ΔSCF). Our own script subtracts the reference crystal's result", "program": "VASP 6.6.1, with our DFT code and pydefect 0.10.1 for a charged supercell's images", "known_error": "In our tests on 31 lines of mostly covalent crystals with a gap and no oxygen or halogen, it missed the measured shifts by 0.3 eV on average, usually too high, and by about 0.9 in diamond, AlN and ZnS, while in ionic oxides most shifts were about 1 eV too high."}, "notes": ["The hole leaves the supercell charged. The screening part includes a correction of +0.31 eV for its periodic images, with the electrons' permittivity of 5.5 to 5.8 that our DFT code gives in r²SCAN.", "Counted from the valence band's top, as the known error's measurements of such crystals are too, a shift tells as much of that top as of the atom's charge. Counted from the Fermi level, as most spectra are, the line would lie higher by up to that top's real distance from the conduction band. The top is r²SCAN's, whose error differs between kinds of state, so a small shift between two crystals with unlike tops may be the functional's.", "The sites of Ba are numbered as the structure lists them, and a value without a site is the mean over its atoms.", "A positive shift is a higher binding energy than the reference's. The initial-state part is from the level's depth in the ground state, and the screening part is positive where the hole is screened less well than in the reference. Satellites, vibrations and surfaces are left out.", "The level's depth is from the crystal's own cell, and the screening part from two runs of the supercell with the same settings, with the hole and without. There the hole's atom is a species of its own, and the others may have softer PAW files.", "The reference was calculated at its measured structure.", "The remaining notes are on the crystal's structure and ground state.", "One of its competing phases is an azide, and r²SCAN makes azides too stable beside N₂. So an azide can seem stable though the real one would release energy by giving off N₂.", "The gap in r²SCAN is typically 20 to 30% too narrow, by our tests."], "values": {"binding_energy_from_the_valence_band_top_eV": 778.83, "binding_energy_shift_eV": -1.67, "initial_state_part_eV": -2.95, "screening_part_eV": 1.28, "binding_energy_from_the_valence_band_top_by_site_eV": {"Ba1": 778.53, "Ba2": 779.13}, "binding_energy_shift_by_site_eV": {"Ba1": -1.97, "Ba2": -1.37}, "initial_state_part_by_site_eV": {"Ba1": -3.26, "Ba2": -2.63}, "screening_part_by_site_eV": {"Ba1": 1.3, "Ba2": 1.26}, "counted_from": "the valence band's top", "reference_counted_from": "the Fermi level"}, "structure": {"cell": {"a": 6.171, "b": 11.853, "c": 13.303, "beta": 91.19}, "sites": [["Ba", "8f", 0.2435, 0.1141, 0.4238], ["Ba", "8f", 0.2495, 0.1977, 0.859], ["Ta", "8f", 0.2403, 0.4972, 0.3336], ["N", "4e", 0, 0.0072, 0.25], ["N", "4e", 0, 0.5599, 0.25], ["N", "8f", 0.1911, 0.3428, 0.3713], ["N", "8f", 0.2255, 0.0903, 0.0503]], "relaxed_in": "r²SCAN", "starting_structure": "a calculated one from the Materials Project"}, "ground_state": {"method": "r²SCAN", "program": "our DFT code", "energy_above_hull_meV_per_atom": 0, "magnetic_order": "none"}, "run_times": {"this_property": ["Our DFT code, r²SCAN DFPT permittivity and Born charges with their ground state (24 atoms, 48 k-points, further k-points of its own for the field's response): 40 s on 16 vCPUs (AMD EPYC).", "pydefect, image-charge correction: 2 s on 4 vCPUs (AMD EPYC).", "Its runs, timed or not, include those on its reference."]}}